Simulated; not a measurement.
{"formula": "HfVRu2", "space_group": "Fm-3m", "property": "magnetic ground state among collinear orders", "method": {"name": "r²SCAN", "program": "our DFT code", "known_error": "On metals of V to Ni other than oxides and halides in our tests, it told rightly whether a magnet has a net moment or is an antiferromagnet in 82 of 96, made strong magnets' net moments 14% too large on average, and gave moments to 13 of 22 that have no magnetic order. Its competing phases and elements may have used any of our builds. Put on one zero, their energies agreed within 0.13 meV per atom in nine of ten, but about one magnetic run in fifty ended in another state."}, "notes": ["The moments are spins alone, and a site's is that within a sphere whose radius is about 0.4 of its atom's shortest bond.", "The values with spin–orbit coupling rest on a further run, with no atom moved and the spins started along c. All the others leave it out.", "Plain r²SCAN's moments in the antiferromagnetic metals that we tested were about right where the measured ones are large, but 1 to 2 μB too high where those are about 2 μB or less. Plain r²SCAN also gives moments, small or large, to many metals that have no magnetic order."], "caution": "Some of these results are doubtful; see the notes after them.", "values": {"magnetic_order": "antiferromagnetic", "kind_of_order_is_decided_in_this_method": true, "net_moment_μB_per_formula_unit": 0.0, "site_moments_μB": {"V": [1.12, -1.12]}, "with_spin_orbit": {"sizes_of_spin_moments_μB": {"V": 1.13}}, "without_it_on_the_same_k_points": {"sizes_of_spin_moments_μB": {"V": 1.13}}, "list_of_orders": [{"order": "the ground state's order (spins opposed in 2/3 of the V–V pairs at 4.41 Å and 1/3 at 6.24 Å)", "energy_meV_per_magnetic_atom": -62}, {"order": "spins opposed in 2/3 of the V–V pairs at 4.41 Å and none at 6.24 Å", "energy_meV_per_magnetic_atom": -57}, {"order": "spins opposed in half of the V–V pairs at 4.41 Å and all at 6.24 Å", "energy_meV_per_magnetic_atom": -44}, {"order": "parallel spins", "energy_meV_per_magnetic_atom": 0}]}, "structure": {"cell": {"a": 6.245}, "sites": [["Hf", "4a", 0, 0, 0], ["V", "4b", 0.5, 0.5, 0.5], ["Ru", "8c", 0.25, 0.25, 0.25]], "relaxed_in": "r²SCAN", "starting_structure": "a calculated one from the Alexandria database"}, "ground_state": {"method": "r²SCAN", "program": "our DFT code", "energy_above_hull_meV_per_atom": 98}, "repeats": [{"of": "relaxation and ground state", "report": ["VASP relaxed HfVRu₂ again in r²SCAN, from our DFT code's structure but with its own starting spins, with VASP's own PAW files and energies of the elements. Our DFT code's values are in brackets.", "It has space group Fm-3m, with a = 6.240 Å (6.245 Å).", "Formation energy: −0.513 eV per atom (−0.498).", "Volume: 15.19 Å³ per atom (15.22).", "Gap: 0.00 eV (0.00).", "Net moment: 0.00 μB per formula unit (0.00).", "Largest site moment: 1.11 μB (1.12).", "Magnetism: antiferromagnetic, with no net moment. Spins are opposed in 2/3 of the V–V pairs at 4.41 Å and in 1/3 at 6.24 Å. The moments within atomic spheres, whose radii are about 0.4 of each atom's shortest bond and so grow with it, are V ±1.11 μB.", "This is the lowest state found from five collinear starts. On the structure relaxed from parallel spins, rougher runs with fewer k-points give the states these energies in meV per V, by the share of V–V pairs that are opposed: this order (2/3 at 4.41 Å and 1/3 at 6.24 Å), −64; 2/3 at 4.41 Å and none at 6.24 Å, −61; half at 4.41 Å and all at 6.24 Å, −45; parallel, 0. With each relaxed and with the full k-points, this state lies 68 meV per V below parallel spins. The list leaves out the state without moments, which lies at +73.", "This order strains the crystal by up to 0.9%, which is averaged out in the structure above."], "run_times": {"this_calculation": ["VASP, r²SCAN single point, 10 runs (light settings): from 31 s (4 atoms, 7×7×7 k-mesh) to 32 min (16 atoms, 128 k-points, spin-polarised) on 4 vCPUs, summing to 75 min.", "VASP, r²SCAN single point, 2 runs (spin-polarised): 9.6 min (8 atoms, 864 k-points) and 38 min (16 atoms, 432 k-points) on 16 vCPUs (AMD EPYC).", "The learned potential PET-OMat, finite-difference Hessian to precondition DFT's relaxation, 6 runs: from 9 s (16 atoms) to 19 s (4 atoms) on 4 vCPUs, summing to 70 s.", "VASP, r²SCAN relaxation (4 atoms, 7×7×7 k-mesh, spin-polarised, 2 steps): 2.5 min on 4 vCPUs (Intel Xeon).", "VASP, r²SCAN relaxation, 4 runs (spin-polarised): from 2.8 min (4 atoms, 12×12×12 k-mesh, 2 steps) to 25 min (16 atoms, 75 k-points, 3 steps) on 16 vCPUs, summing to 51 min.", "VASP, r²SCAN relaxation (16 atoms, 432 k-points, spin-polarised, 3 steps): 38 min on 32 vCPUs (Intel Xeon).", "VASP, r²SCAN single point with band energies (16 atoms, 432 k-points, bands at 61 k-points, spin-polarised): 25 min on 32 vCPUs (AMD EPYC).", "Together these used 65 vCPU-hours."]}}], "notes_on_the_results": {"notes": ["By their coarse meshes of k-points, the list's energies can be several meV off.", "Spins are opposed in 2/3 of the V–V pairs at 4.42 Å and in 1/3 at 6.24 Å.", "This is the lowest state found from five collinear starts. The list's distances and energies, per V, are from rougher runs with fewer k-points, on the structure relaxed from parallel spins. With the two compared states relaxed and with the full k-points, this state lies 67 meV per V below parallel spins. The list leaves out the state without moments, which lies at +79.", "In its magnetic order, a distortion strains the crystal by up to 0.9%, which is averaged out in the structure that is given."]}}